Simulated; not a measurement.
{"step": "Ga–H + H in a bond of the channel → bare Ga + H₂, in a cell of charge −1", "site": "a dangling bond on Ga, backed by two As and one O", "place": "0.8 Å into the GaAs from interface 1, the upper cation-terminated (001) face of GaAs under Al₂O₃", "stack": "Al₂O₃ on Ga-terminated GaAs(001)", "series": ["H that takes the H off one passivated site (at H115, a dangling bond on Ga, backed by two As and one O) in a stack of Al₂O₃ on Ga-terminated GaAs(001), by that H"], "model": "The clean cell has 257 atoms and is 11.3 × 11.3 Å in the plane. It repeats 18 Å of GaAs and 13 Å of amorphous Al₂O₃, with no vacuum. The cell is a periodic stack of 18 Å of GaAs(001), at its own r²SCAN lattice in the plane, and 13 Å of amorphous Al₂O₃, of about 3.2 g/cm³. The channel's two faces have 31 Ga–O and 2 Ga–H bonds. The film has just enough oxygen to close every shell. The learned potentials NEP89 and PET-MAD melted the film and cooled it over about 140 ps, with restraints that kept the faces' chosen bonds, the layers and a small dipole, and kept it from crystallising. It was chosen from several such quenches for a clean gap and a weak field in the channel, in r²SCAN. r²SCAN made and undid 24 defects in it, to let it settle, and relaxed its atoms and its period. A real interface has many local structures, and this is only one model.", "method": "Plane-wave PAW DFT in our DFT code, with waves that fade out about a cutoff of 510 eV and end at 561, the one k-point (¼, ¼, ¼) and 0.01 eV of Gaussian smearing. A model of springs sketched routes for this step, with its possible partners and the sides from which they meet. A learned potential followed those, and proposed 4 routes. The meta-GGA r²SCAN took a single point at each one's top, and relaxed the ends of the lowest 1, with all atoms free in a fixed lattice. It ran a climbing-image nudged elastic band of five inner images on 1 of them. The screened hybrid HSE06 then relaxed that route's ends and band again. The values in the double range-separated hybrid HISS are single points on HSE06's structures. A charge's periodic images are removed by this study's own solution of Komsa and Pasquarello's model for layered dielectrics. A band edge is the bulk's in the same functional, lined up by the potential in its layer. Every functional's start, top and end were solved with a search for lower electronic states. This is one step at one site of one model, and another mechanism can be lower. The energies have no vibrations, tunnelling or temperature.", "known_errors": "Against 10 measured activation energies of H₂'s reaction with dangling bonds and of the H's loss, with zero-point terms, HSE06 was 0.35 eV off on average (16% of their size). That missed our marks, but beat predicting no change between like cases. The others' mean misses were: HISS 0.36 eV (17%), r²SCAN 0.39 eV (18%). At the Si and Ge of a channel, its barriers counted from H₂ in the gas were on average 0.33 eV too low (21%), and its energies to free an H atom 0.48 eV too high (18%). Some of the measured barriers count from H₂ dissolved in the oxide, which could move that first error by 0.1 eV (6%) either way. Those are all in Si, SiGe, SiC or SiO₂, and no other material's, passivant's or step's energy was checked. This stack's HSE06 barrier for holes from GaAs into amorphous Al₂O₃, as a mean over its interfaces, is 0.04 eV (1%) under the median of 3 laboratories' measurements, which span 0.7 eV. This stack's HSE06 barrier for electrons from the valence edge of GaAs into amorphous Al₂O₃, as a mean over its interfaces, is 0.83 eV (24%) under the median of 2 laboratories' measurements. In 162 cases drawn at random, a wider search from another seed found a top over 0.1 eV lower in r²SCAN for 11, by up to 1.05 eV (65% of its barrier). In 124 cases, VASP's r²SCAN barrier on the same structures differed by 0.01 eV on average (0.9%). A site alone was relaxed once from the clean stack's structure, with no search for lower forms. ", "notes": ["In HSE06 and r²SCAN the end's H₂ is stretched, so it is bound to the site and not free.", "In HSE06 and r²SCAN the program warned that an end may lie above its minimum, which would make the barrier from it too low.", "In HSE06 and r²SCAN the path dips at least 0.07 eV under its start on that side of the top, so the barrier from that dip is higher."], "conventions": "The reaction energy is the end's less the start's. Each is this route's own local minimum, with the reactants or the products side by side, and their lowest form can lie well under it. Atoms keep their numbers in the clean stack, but for added ones and the site's own H, which follow those, and z runs across the layers. Each near atom is given in one periodic image, so a bond may cross the cell's edge. An IAO charge is an atom's charge in our DFT code's intrinsic atomic orbitals. This thin cell's gap is wider than the bulk's, so it can hold a carrier on atoms that it would leave in a thick layer.", "bonds_in_HSE06": {"broken": ["Ga100–O222", "Ga103–H258", "O112–Al137", "O113–Al201", "Al175–H259", "Al192–O255", "Al201–O251"], "formed": ["Al172–O222", "O234–Al246", "H258–H259"]}, "barrier_eV": {"HSE06": 0.99, "HISS": 0.99, "r²SCAN": 1.0}, "reverse_barrier_eV": {"HSE06": 0.12, "HISS": 0.13, "r²SCAN": 0.14}, "reaction_energy_eV": {"HSE06": 0.87, "HISS": 0.86, "r²SCAN": 0.86}, "eV over the neutral dangling bond alone, H₂ in the gas and an electron at the conduction edge of GaAs": {"start": {"HSE06": -0.5, "HISS": -0.8, "r²SCAN": -0.36}, "top": {"HSE06": 0.49, "HISS": 0.19, "r²SCAN": 0.64}, "end": {"HSE06": 0.37, "HISS": 0.07, "r²SCAN": 0.5}}, "agreement_of_the_functionals": {"spread_of_the_barrier": "0.01 eV, or 1% of HSE06's barrier", "all_give_the_reaction_energy_one_sign": true}, "paths": {"HSE06": {"distance_along_it_angstrom": [0.0, 1.18, 2.44, 3.47, 4.74, 5.86, 6.74], "uncorrected_energy_eV": [0.0, 0.02, -0.07, 0.07, 0.87, 0.98, 0.85], "lengths_angstrom": {"As90–H259": [3.05, 2.82, 2.82, 2.89, 2.83, 3.0, 3.1], "Ga98–H259": [2.78, 1.87, 1.77, 2.3, 2.66, 3.15, 2.9], "Ga100–O222": [2.08, 2.22, 2.88, 2.92, 2.98, 2.99, 2.98], "Ga103–H258": [1.56, 1.56, 1.56, 1.55, 2.18, 2.96, 3.12], "O112–Al137": [1.95, 1.98, 2.33, 2.71, 2.74, 2.8, 2.76], "O113–Al201": [1.94, 2.07, 2.56, 2.64, 2.66, 2.62, 2.66], "Al172–O222": [2.81, 2.68, 2.09, 2.05, 2.05, 2.06, 2.06], "Al175–H259": [1.83, 2.7, 2.89, 3.0, 3.18, 3.02, 3.69], "Al192–O255": [2.16, 2.67, 2.83, 2.74, 2.66, 2.59, 2.63], "Al201–O251": [2.19, 2.31, 2.7, 2.85, 2.87, 2.88, 2.87], "O234–Al246": [2.5, 2.48, 2.22, 2.09, 2.1, 2.09, 2.1], "H258–H259": [2.73, 2.48, 2.46, 2.06, 0.81, 0.75, 0.78]}}, "r²SCAN": {"distance_along_it_angstrom": [0.0, 1.18, 2.48, 3.47, 4.84, 5.73, 6.7], "uncorrected_energy_eV": [0.0, 0.03, -0.07, 0.17, 0.85, 0.99, 0.84], "lengths_angstrom": {"As90–H259": [3.07, 2.83, 2.83, 2.91, 2.77, 3.0, 3.18], "Ga98–H259": [2.79, 1.85, 1.77, 2.36, 2.67, 3.15, 2.93], "Ga100–O222": [2.09, 2.27, 2.9, 2.93, 2.98, 2.99, 2.98], "Ga103–H258": [1.56, 1.56, 1.55, 1.55, 2.31, 2.97, 3.04], "O112–Al137": [1.95, 1.98, 2.38, 2.67, 2.71, 2.76, 2.71], "O113–Al201": [1.94, 2.06, 2.57, 2.62, 2.63, 2.61, 2.65], "Al172–O222": [2.81, 2.67, 2.06, 2.05, 2.06, 2.06, 2.05], "Al175–H259": [1.82, 2.66, 2.88, 3.04, 3.01, 3.02, 3.78], "Al192–O255": [2.14, 2.64, 2.83, 2.73, 2.62, 2.58, 2.63], "Al201–O251": [2.19, 2.32, 2.73, 2.84, 2.86, 2.87, 2.86], "O234–Al246": [2.5, 2.48, 2.19, 2.11, 2.12, 2.11, 2.11], "H258–H259": [2.73, 2.48, 2.48, 1.89, 0.79, 0.75, 0.8]}}}, "hydrogen's_vibrations_in_r²SCAN": {"moving_atoms_with_all_others_held": ["H258", "H259"], "harmonic_modes_per_cm": {"start": [572, 619, 883, 1194, 1378, 1895], "top": ["348i", 426, 614, 695, 774, 4210], "end": [370, 643, 698, 752, 1123, 3328]}, "zero_point_energy_to_add_eV": {"barrier": {"H": 0.011, "D": 0.008}, "reverse_barrier": {"H": -0.012, "D": -0.009}, "reaction_energy": {"H": 0.023, "D": 0.016}}}, "rates": {"about": "Estimates as (kT/h) exp(−barrier/kT), with any zero-point term above, and with no entropy or tunnelling. They are for atoms that already lie as at that end, so the supply of a reactant isn't in them. A barrier under 0.15 eV has none, nor has a path with no top between its ends, or an end that is held or that lies over a dip. The isotope ratio is from the harmonic partition functions of the modes above. An error of 0.1 eV is a factor of 18 at 125 °C, and of 6 at 400 °C.", "forward at 125 °C": {"log10_per_second": {"HSE06": 0.2, "HISS": 0.2, "r²SCAN": 0.1}, "spread_in_decades": 0.1, "rate_over_that_with_D_for_every_moving_H": 0.8}, "forward at 400 °C": {"log10_per_second": {"HSE06": 5.7, "HISS": 5.7, "r²SCAN": 5.6}, "spread_in_decades": 0.1, "rate_over_that_with_D_for_every_moving_H": 0.9}}, "electrons_in_HSE06": {"gap of GaAs, eV": 1.25, "start": {"iao_charges": {"H258": -0.14, "H259": -0.27, "Ga103": 0.42, "As90": -0.12, "Ga98": 0.73}}, "top": {"iao_charges": {"H258": 0.02, "H259": 0.08, "Ga103": 0.11, "As90": -0.15, "Ga98": 0.69}, "localised orbitals over the valence edge of GaAs": [{"eV": 0.44, "spin": "both", "filling": 1.0, "largest_shares": {"Ga103": 0.33, "As92": 0.13, "As93": 0.08}}]}, "end": {"iao_charges": {"H258": 0.0, "H259": 0.07, "Ga103": 0.1, "As90": -0.14, "Ga98": 0.7}, "localised orbitals over the valence edge of GaAs": [{"eV": 0.47, "spin": "both", "filling": 1.0, "largest_shares": {"Ga103": 0.29, "As92": 0.12, "As93": 0.09, "H259": 0.07}}]}}, "ends_in_HSE06": {"start": [{"atom": "H258", "bonds_angstrom": {"Ga103": 1.563}}, {"atom": "H259", "bonds_angstrom": {"Al181": 1.826, "Al175": 1.831}, "bond_angles_degrees": [100.1]}, {"atom": "Ga103", "bonds_angstrom": {"H258": 1.563, "O106": 1.92, "As92": 2.414, "As93": 2.461}, "bond_angles_degrees": [101.1, 105.2, 111.7, 111.9, 113.3, 113.8]}, {"atom": "As90", "bonds_angstrom": {"Ga101": 2.459, "Ga85": 2.465, "Ga82": 2.466, "Ga98": 2.583}, "bond_angles_degrees": [101.3, 103.2, 107.4, 109.4, 112.8, 122.7]}, {"atom": "Ga98", "bonds_angstrom": {"O110": 1.853, "O108": 1.919, "As89": 2.532, "As90": 2.583}, "bond_angles_degrees": [97.8, 100.9, 105.3, 108.5, 117.5, 127.3]}], "end": [{"atom": "H258", "bonds_angstrom": {"H259": 0.783}}, {"atom": "H259", "bonds_angstrom": {"H258": 0.783}}, {"atom": "Ga103", "bonds_angstrom": {"O106": 2.134, "As92": 2.558, "As93": 2.676}, "bond_angles_degrees": [91.2, 93.6, 104.3]}, {"atom": "As90", "bonds_angstrom": {"Ga101": 2.453, "Ga82": 2.456, "Ga85": 2.471, "Ga98": 2.635}, "bond_angles_degrees": [100.0, 104.1, 107.8, 109.8, 110.5, 123.9]}, {"atom": "Ga98", "bonds_angstrom": {"O110": 1.899, "O108": 1.906, "As89": 2.515, "As90": 2.635}, "bond_angles_degrees": [96.6, 103.5, 105.6, 106.9, 118.9, 126.2]}]}, "near_atoms_in_HSE06_angstrom": {"start": {"H259": [-0.48, -0.63, 0.59], "H258": [-0.34, 1.99, -0.16], "O105": [1.79, -1.23, -0.42], "Al181": [-0.98, 0.68, 1.76], "O242": [1.02, 0.84, 1.84], "Al200": [2.15, -0.5, 1.23], "O233": [-0.99, -0.77, 2.82], "Ga101": [0.5, -2.53, -0.99], "O110": [-2.58, 0.84, 0.75], "Ga103": [0.3, 2.96, -1.21], "As90": [-1.19, -1.32, -2.3], "Al175": [-0.24, -2.02, 1.76], "O113": [-0.54, -3.14, 0.43], "Ga98": [-2.92, -0.26, -0.7], "As93": [1.66, 1.51, -2.66], "O155": [1.5, -2.15, 2.03], "O255": [-2.1, 1.7, 2.93], "Ga85": [0.17, 0.02, -3.86], "O211": [-0.16, 3.31, 2.11], "O108": [-4.02, -1.72, -0.11], "Al192": [-3.96, 1.8, 1.82], "O106": [1.36, 4.32, -0.36], "As89": [-3.94, 1.39, -2.33], "As92": [-1.3, 4.3, -2.41], "Al137": [0.58, 4.76, 1.28], "Ga82": [-2.42, -2.78, -3.86], "Al201": [-1.31, -4.54, 1.53], "O251": [0.73, -4.96, 2.19], "O112": [-1.03, 5.42, 0.4], "O222": [-3.03, -4.31, 0.93], "Ga100": [-2.65, 5.64, -0.58], "Al246": [3.64, 4.8, 2.27], "Al172": [-5.51, -5.55, 0.51], "O234": [-5.35, 5.66, 2.29]}, "top, those over 0.1 Å from the start": {"H259": [0.0, 0.0, 0.0], "H258": [-0.73, 0.1, -0.18], "O105": [1.65, -1.18, -0.41], "O233": [-0.94, -0.97, 2.35], "Ga101": [0.43, -2.51, -1.17], "Ga103": [0.08, 2.9, -0.68], "As90": [-1.28, -1.25, -2.4], "Al175": [-0.14, -2.47, 1.73], "O113": [-0.63, -3.02, 0.21], "Ga98": [-3.06, -0.21, -0.75], "As93": [1.53, 1.6, -2.56], "O155": [1.56, -2.3, 2.03], "O255": [-1.81, 1.69, 2.98], "O211": [0.02, 3.43, 2.25], "O108": [-4.11, -1.67, -0.14], "Al192": [-4.07, 1.78, 1.71], "O106": [1.35, 4.61, -0.22], "As89": [-4.03, 1.46, -2.34], "As92": [-1.17, 4.16, -2.54], "Al137": [0.93, 4.78, 1.5], "Al201": [-1.95, -4.79, 1.62], "O251": [0.84, -4.99, 2.32], "O112": [-1.48, 5.54, 0.3], "O222": [-3.6, -4.36, 1.26], "Ga100": [-2.64, 5.39, -1.09], "Al246": [3.91, 4.82, 2.24], "Al172": [-5.25, -5.38, 0.57], "O234": [-5.45, 5.52, 2.35]}, "end, those over 0.1 Å from the start": {"H259": [-0.33, 0.69, -0.15], "H258": [-0.46, -0.08, -0.07], "O105": [1.67, -1.19, -0.42], "O233": [-0.96, -0.99, 2.34], "Ga101": [0.45, -2.5, -1.17], "Ga103": [0.14, 2.9, -0.74], "As90": [-1.27, -1.24, -2.39], "Al175": [-0.16, -2.49, 1.72], "O113": [-0.63, -3.01, 0.19], "Ga98": [-3.02, -0.21, -0.72], "As93": [1.56, 1.6, -2.59], "O155": [1.54, -2.31, 2.03], "O255": [-1.79, 1.68, 2.99], "O211": [0.0, 3.42, 2.21], "Al192": [-4.09, 1.77, 1.71], "O106": [1.35, 4.59, -0.24], "As92": [-1.16, 4.17, -2.54], "Al137": [0.91, 4.77, 1.47], "Al201": [-1.96, -4.81, 1.64], "O251": [0.82, -5.0, 2.32], "O112": [-1.47, 5.54, 0.31], "O222": [-3.61, -4.37, 1.27], "Ga100": [-2.63, 5.39, -1.07], "Al246": [3.9, 4.81, 2.24], "Al172": [-5.26, -5.38, 0.57], "O234": [-5.46, 5.51, 2.35]}}, "run_times": ["r²SCAN relaxation in our DFT code (257 atoms): 99 s on 16 vCPUs (AMD EPYC).", "r²SCAN single point with a search for lower states in our DFT code, 5 runs (256 to 258 atoms): 109 to 244 s each on 32 vCPUs (AMD EPYC, AMD EPYC 9755).", "sketches of the reaction's routes from a model of springs: 5 s on 2 vCPUs (AMD EPYC).", "searches for saddles and their ends with a learned potential, and not DFT (258 atoms): 116 s on one shared H100.", "r²SCAN single point in our DFT code, 4 runs (258 atoms): 72 to 200 s each on 16 vCPUs (AMD EPYC, Intel Xeon).", "r²SCAN relaxation of a reaction's end in our DFT code, 3 runs (256 to 258 atoms): 160 to 561 s each on 16 vCPUs (AMD EPYC, Intel Xeon).", "r²SCAN elastic band in our DFT code (258 atoms): 1,279 s on 32 vCPUs (AMD EPYC).", "HSE06 relaxation in our DFT code (257 atoms): 25 s on one H200.", "HSE06 single point with a search for lower states in our DFT code (257 atoms): 46 s on one H200.", "HSE06 relaxation of a reaction's end in our DFT code (258 atoms): 368 s on 32 vCPUs (AMD EPYC 9755).", "HSE06 relaxation of a reaction's end in our DFT code, 2 runs (256 to 258 atoms): 20 to 33 s each on one H100.", "HSE06 elastic band in our DFT code (258 atoms): 182 s on one H100.", "HSE06 single point with a search for lower states in our DFT code, 4 runs (256 to 258 atoms): 49 to 64 s each on one H100.", "HISS single point with a search for lower states in our DFT code, 4 runs (256 to 258 atoms): 65 to 77 s each on one H100.", "HISS single point with a search for lower states in our DFT code (257 atoms): 120 s on one H200.", "r²SCAN displacements of hydrogen in our DFT code, 3 runs (258 atoms): 536 to 877 s each on 16 vCPUs (AMD EPYC)."]}